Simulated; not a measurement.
{"formula": "RbKS2", "space_group": "P-62m", "property": "band gap", "method": {"name": "HSE06, without phonons or spin–orbit coupling, but for the values that name the coupling", "program": "dft", "known_error": "In our tests on 150 semiconductors to which it gave 1 to 4 eV, HSE06 missed the measured gap by 0.3 eV on average, and was up to about 1 eV too narrow in ionic ones."}, "values": {"band_gap_eV": 2.65, "gap_type": "indirect", "valence_top_at": "Γ", "conduction_bottom_at": "A", "least_direct_gap_eV": 2.83, "least_direct_gap_at": "A", "band_gap_with_spin_orbit_eV": 2.63}, "structure": {"cell": {"a": 8.584, "c": 5.993}, "sites": [["Rb", "3f", 0.363, 0, 0], ["K", "3g", 0.6941, 0, 0.5], ["S", "2e", 0, 0, 0.1778], ["S", "4h", "1/3", "2/3", 0.3225]], "relaxed_in": "r²SCAN+rVV10", "starting_structure": "a calculated one from the Open Quantum Materials Database"}, "ground_state": {"method": "r²SCAN+rVV10", "program": "dft", "energy_above_hull_meV_per_atom": 0, "band_gap_eV": 1.82, "magnetic_order": "none"}, "notes_on_the_results": {"notes": ["The gap with spin–orbit coupling is HSE06's, less the 0.02 eV that the coupling takes from the gap in r²SCAN on this structure."]}, "run_times": {"this_property": ["HSE06 single point with band energies (12 atoms, 36 k-points, bands at 2 k-points): 19 s on 16 vCPUs (AMD EPYC).", "r²SCAN single point, 2 runs (12 atoms): 8 s (36 k-points) and 14 s (175 k-points) on 4 vCPUs (Intel Xeon).", "r²SCAN single point with band energies, 2 runs (12 atoms, 36 k-points): 17 s (bands at 12 k-points) and 48 s (bands at 45 k-points) on 4 vCPUs (Intel Xeon).", "r²SCAN+SOC single point with band energies (12 atoms, 36 k-points, with a search for the band edges over many further k-points): 20 s on 16 vCPUs (AMD EPYC).", "Together these used 16 vCPU-minutes.", "Of these, the runs added for a study of the band edges with spin–orbit coupling (methods run: r²SCAN, r²SCAN+SOC) used 11 vCPU-minutes.", "A calculation may also rest on runs that weren't added for it."]}}